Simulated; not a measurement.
{"formula": "Cs3VBr6", "space_group": "R-3c", "property": "band gap and magnetic moments under pressure", "method": {"name": "r²SCAN+U+rVV10 (U = 1 eV on V), from cells of slightly less and more volume with the shape and atoms relaxed, at 0 K", "program": "dft", "known_error": "In our tests of r²SCAN on nine mostly stiff crystals without moments, the gap's dE/d ln V was on average 1.0 eV from the measured one and its dE/dP 7 meV per GPa, though a soft crystal's error per GPa can be many times that, and those tests say nothing of a magnet's slopes."}, "notes": ["The remaining notes are on the crystal's structure and ground state.", "In our tests on five chlorides and bromides, the gap in r²SCAN with a U was up to 1.5 eV too narrow.", "r²SCAN+U+rVV10 can choose the wrong magnetic order, or give one to a crystal that really has none."], "caution": "Some of these results are doubtful; see the notes after them.", "structure": {"cell": {"a": 13.136, "c": 16.149}, "sites": [["Cs", "18e", 0.356, 0, 0.25], ["V", "6b", 0, 0, 0], ["Br", "36f", 0.0137, 0.1653, 0.4068]], "relaxed_in": "r²SCAN+U+rVV10 (U = 1 eV on V)", "starting_structure": "a calculated one from the Alexandria database"}, "values": {"gap_slope_with_pressure_meV_per_GPa": -45.4, "gap_slope_with_log_volume_eV": 0.42, "least_direct_gap_slope_with_log_volume_eV": 0.34, "log_moment_slope_with_log_volume": 0.03, "hydrostatic_bulk_modulus_GPa": 9.3}, "ground_state": {"method": "r²SCAN+U+rVV10", "program": "dft", "energy_above_hull_meV_per_atom": 40, "band_gap_eV": 1.55, "magnetic_order": "ferromagnetic", "kind_of_order_is_decided_in_this_method": false}, "notes_on_the_results": {"notes": ["With 2% less and more volume (steps of 0.02 in ln V), and the shape and atoms relaxed, in the same magnetic order, the pressure changes by +0.18 and −0.19 GPa, which is a bulk modulus of 9.3 GPa. Each 1% of volume changes a by 0.00% and c by 1.01%.", "The r²SCAN+U+rVV10 gap changes by −9 meV when squeezed and by +8 meV when stretched, so dE/d ln V is 0.42 eV and dE/dP is −45.4 meV per GPa.", "The least direct gap changes by −8 meV when squeezed and by +6 meV when stretched, so its dE/d ln V is 0.34 eV and its dE/dP is −36.5 meV per GPa.", "The integral of the spin density's size, which is 0.24 μB per atom, changes by −0.05% when squeezed and by +0.07% when stretched, so d ln m/d ln V is 0.03. The net moment doesn't change.", "A slope of under 1 eV in the volume is within the method's error, so even its sign is unsure.", "The remaining notes are on the crystal's structure and ground state.", "The magnetic order is undecided, since the lowest states are too close to rank with confidence. The spins lie 8.0 Å or more apart and hardly couple, so they would be paramagnetic at all but the lowest temperatures."]}, "run_times": {"this_property": ["r²SCAN+U+rVV10 relaxation in a fixed cell, 7 runs (20 atoms, 54 k-points, spin-polarised): from 27 s (1 step) to 63 s (3 steps) on 16 vCPUs (Intel Xeon), summing to 4.8 min.", "r²SCAN+U+rVV10 single point with band energies, 3 runs (20 atoms, 54 k-points, spin-polarised): from 21 s (bands at 9 k-points) to 36 s (bands at 23 k-points) on 16 vCPUs (Intel Xeon), summing to 89 s.", "Together these used 1.7 vCPU-hours."]}}